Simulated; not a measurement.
{"formula": "Rb(H2SeO3)(HSeO3)", "space_group": "P2_12_12_1", "property": "Bader charges", "method": {"name": "r²SCAN, with Bader's analysis of the density", "program": "our DFT code", "known_error": "In our tests on over 100 crystals, our DFT code's and VASP's mean charges of an element differed by 0.01 e in the median, and by about 0.3 e at most, in perchlorates, where our DFT code's match a calculation with all the electrons."}, "notes": ["Sites are numbered by element in the order of the structure's list, and are given only where an element's atoms differ by 0.05 e or more.", "A Bader charge is not an oxidation state: in a salt it's usually smaller, and in an alloy it also counts how the atoms share the space.", "Our own script averages the atoms' charges, and gives any maximum of the density on a bond between two like atoms of a non-metal or metalloid to those atoms.", "The remaining notes are on the crystal's structure and ground state.", "The gap in r²SCAN is typically 20 to 30% too narrow, by our tests."], "caution": "The crystal's structure or ground state is in some doubt; see the notes after the results.", "values": {"mean_charges_e": {"Rb": 0.91, "H": 0.65, "Se": 2.07, "O": -1.16}, "charges_of_unlike_sites_e": {"Se1": 2.03, "Se2": 2.1}, "mean_basin_volumes_Å3": {"Rb": 27.1, "H": 1.4, "Se": 15.5, "O": 17.2}}, "structure": {"cell": {"a": 5.941, "b": 6.268, "c": 17.84}, "sites": [["Rb", "4a", 0.016, 0.0224, 0.3341], ["H", "4a", 0.0269, 0.2485, 0.7174], ["H", "4a", 0.1502, 0.0416, 0.1375], ["H", "4a", 0.2275, 0.7041, 0.5158], ["Se", "4a", 0.0215, 0.9171, 0.9945], ["Se", "4a", 0.0378, 0.4476, 0.8557], ["O", "4a", 0.0276, 0.4461, 0.4129], ["O", "4a", 0.055, 0.72, 0.8311], ["O", "4a", 0.1742, 0.3234, 0.7879], ["O", "4a", 0.2053, 0.5654, 0.5444], ["O", "4a", 0.2389, 0.9025, 0.6773], ["O", "4a", 0.2437, 0.0721, 0.9769]], "relaxed_in": "r²SCAN", "starting_structure": "a measured one from the Crystallography Open Database"}, "ground_state": {"method": "r²SCAN", "program": "our DFT code", "energy_above_hull_meV_per_atom": 0, "magnetic_order": "none"}, "notes_on_the_results": {"notes": ["The remaining notes are on the crystal's structure and ground state.", "Learned potentials relaxed some other structures of this formula and put them higher, and DFT didn't calculate them, so one may still be lower."]}, "run_times": {"this_property": ["Our DFT code, r²SCAN single point with Bader charges (48 atoms, 72 k-points): 43 s on 16 vCPUs (AMD EPYC)."]}}